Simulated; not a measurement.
{"formula": "SiHTe", "space_group": "C2/m", "property": "Bader charges", "method": {"name": "r²SCAN+rVV10, with Bader's analysis of the density", "program": "our DFT code", "known_error": "In our tests on over 100 crystals, our DFT code's and VASP's mean charges of an element differed by 0.01 e in the median, and by about 0.3 e at most, in perchlorates, where our DFT code's match a calculation with all the electrons."}, "notes": ["A Bader charge is not an oxidation state: in a salt it's usually smaller, and in an alloy it also counts how the atoms share the space.", "Our own script averages the atoms' charges, and gives any maximum of the density on a bond between two like atoms of a non-metal or metalloid to those atoms.", "The values leave out spin–orbit coupling.", "The remaining notes are on the crystal's structure and ground state.", "The gap in r²SCAN+rVV10 is typically 20 to 30% too narrow, by our tests."], "structure": {"cell": {"a": 12.004, "b": 3.819, "c": 9.062, "beta": 128.4}, "sites": [["Si", "4i", 0.0448, 0, 0.4179], ["H", "4i", 0.2032, 0, 0.5506], ["Te", "4i", 0.4429, 0, 0.1871]], "relaxed_in": "r²SCAN+rVV10", "starting_structure": "a calculated one from the Alexandria database"}, "values": {"mean_charges_e": {"Si": 1.23, "H": -0.65, "Te": -0.58}, "mean_basin_volumes_Å3": {"Si": 14.8, "H": 13.5, "Te": 48.5}}, "ground_state": {"method": "r²SCAN+rVV10", "program": "our DFT code", "energy_above_hull_meV_per_atom": 54, "magnetic_order": "none"}, "notes_on_the_results": {"notes": ["The basins leave out 6% of the cell, where the density is under 0.001 electrons per bohr³."]}, "run_times": {"this_property": ["Our DFT code, r²SCAN+rVV10 single point with Bader charges (6 atoms, 240 k-points): 19 s on 4 vCPUs (Intel Xeon)."]}}